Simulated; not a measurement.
{"formula": "LaGeBO5", "space_group": "P3_1", "property": "point defect", "of": {"defect": "Be on B's site"}, "method": {"name": "HSE06 supercell at one k-point, with the atoms held where r²SCAN left them after a search in PBEsol, and corrected for its size", "program": "VASP 6.6.1, with our DFT code for the band gap and the permittivities, and pydefect 0.10.1 for the correction", "known_error": "Only two deep acceptors' levels were checked, which were 0.06 and 0.13 eV deeper than measured; it binds localised holes less deeply than our study in r²SCAN, by up to 2 eV in the widest gaps."}, "notes": ["Charges from +1 to −1 were calculated, in a supercell of 72 atoms whose images lie 9.8 Å apart. There, at one mean-value k-point, away from Γ, VASP relaxed nine defect structures with PBEsol, and then, with r²SCAN, the best at each charge that the defect held. A relaxation stops, often at its first step in the second functional, once it is predicted to gain under 4 meV more in the first or 8 meV in the second, and that gain is counted. One that runs out of steps may have up to 50 meV left. The size correction (after Kumagai and Oba) uses a static permittivity of 11.3 to 11.8 by axis.", "This Be has no valence electron left to give once the defect's charge is −1, so at +1 the further holes are on the host's atoms. Only the nearest neighbours are listed, so longer bonds may be left out.", "The remaining notes are on the crystal's structure and ground state.", "The gap in r²SCAN is typically 20 to 30% too narrow, by our tests."], "caution": "Some of these results are doubtful; see the notes after them.", "structure": {"cell": {"a": 7.016, "c": 6.866}, "sites": [["La", "3a", 0.0017, 0.412, 0], ["Ge", "3a", 0.4207, 0.006, 0.167], ["B", "3a", 0.0144, 0.8992, 0.9736], ["O", "3a", 0.0137, 0.0571, 0.11], ["O", "3a", 0.1394, 0.6126, 0.6728], ["O", "3a", 0.1549, 0.3479, 0.3452], ["O", "3a", 0.3266, 0.1419, 0.3257], ["O", "3a", 0.5478, 0.3897, 0.6564]], "relaxed_in": "r²SCAN", "starting_structure": "a measured one from the Crystallography Open Database"}, "values": {"host_band_gap_eV": 6.09, "stable_charges": [1, -1], "further_charges_may_be_stable": true, "transition_levels": [{"charges": "+1/-1", "above_valence_band_eV": 1.06, "below_conduction_band_eV": 5.03}]}, "ground_state": {"method": "r²SCAN", "program": "our DFT code", "energy_above_hull_meV_per_atom": 0, "magnetic_order": "none"}, "notes_on_the_results": {"notes": ["VASP then ran HSE06 on four of the defect's structures and on the perfect cell, with the atoms held. Those are the states that were stable in r²SCAN or might become so, and the hybrid hasn't tested any other charge. The valence-band top is the perfect cell's highest level, moved by r²SCAN's step from its k-point to the true top, and the gap of 6.1 eV is HSE06's by our DFT code.", "As the Fermi level rises through the gap, the defect's charge goes from +1 to −1. (+1/−1) lies 1.06 eV above the valence-band top and 5.03 eV below the conduction-band bottom. It takes more than one electron at once, but there the charge 0 lies 0.07 eV higher, so near that a negative U isn't shown.", "Counting from the valence-band top, the study from r²SCAN's energies, in the same gap, has (+1/0) unsettled at 0.48 eV; (0/−1) at 1.61 eV. That study's energy at a charge of 0 isn't plain r²SCAN's, whose self-interaction tends to spread a carrier. The trapped hole's energy is taken from its orbital, as calculated in the same structure without that carrier.", "At a charge of −1, it has 4 O at 1.59 to 1.65 Å, where B had 4 O at 1.45 to 1.51 Å. At a charge of +1, it has 4 O at 1.53 to 1.69 Å, where B had 4 O at 1.45 to 1.51 Å, and lies 0.4 Å off the site, and one O atom has moved 0.7 Å off its site, and two O have formed a bond of 1.52 Å.", "At a charge of +1, HSE06 leaves a force of 0.8 eV/Å, net of any in the perfect cell, on an atom, so that state might gain up to some tenths of an eV by relaxing. With self-interaction taken out, the study in r²SCAN traps a hole 1.61 eV from the valence-band top, at a charge of 0. Methods can differ by half an eV or more on such a carrier, even on one structure.", "Much of the conduction-band bottom lies on La, whose 4f levels r²SCAN misplaces, so the defect's levels are less sure than usual.", "HSE06 often makes so wide a gap too narrow, by a few tenths of an eV or, in the widest, by over 2 eV, so levels may lie further from one edge or both than is given, and one just inside the true gap may be missed."]}, "run_times": {"this_property": ["Our DFT code, r²SCAN single point (24 atoms, 4×4×4 k-mesh): 19 s on 4 vCPUs (Intel Xeon 6975P-C).", "Our DFT code, HSE06 single point with band energies (24 atoms, 18 k-points, bands at 2 k-points): 72 s on 16 vCPUs (AMD EPYC).", "Our DFT code, r²SCAN single point with band energies (24 atoms, 80 k-points, bands at 4 k-points): 22 s on 4 vCPUs (AMD EPYC).", "Our DFT code, r²SCAN DFPT Γ-point phonons, permittivity and Born charges with their ground state (24 atoms, 4×4×4 k-mesh, further k-points of its own for the field's response): 65 s on 16 vCPUs (AMD EPYC).", "pydefect, finite-size charge corrections, 16 runs: 2 to 5 s each on 4 vCPUs, summing to 46 s.", "Its runs, timed or not, include those on the perfect crystal, and the semilocal search for the defect's structures."]}}